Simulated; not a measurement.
{"formula": "Sc4Ni2Pt", "space_group": "R-3m", "property": "electric field gradients and quadrupole couplings", "method": {"name": "r²SCAN", "program": "our DFT code", "known_error": "These runs use's own PAW data, which differ from the ground state's."}, "notes": ["The gradients are for atoms at rest. Vzz is the tensor's principal value of largest size. A coupling is the size of eQVzz/h, for the isotope's tabulated quadrupole moment Q (Stone, IAEA, INDC(NDS)-0833, 2021). A site's number counts its element's sites in the structure's order.", "Spin–orbit coupling is left out, which can move the gradients at and beside Pt. In our tests it moved some heavy elements' by next to nothing, and Bi's in Bi₂Se₃ by over half.", "We haven't compared a gradient at Pt with measurement, so the known error doesn't cover it."], "caution": "Some of these results are doubtful; see the notes after them.", "values": {"sites": {"Sc1": {"Vzz_1e21_V_per_m2": -4.24, "asymmetry": 0.0, "isotope": "45Sc", "quadrupole_coupling_size_MHz": 22.6, "highest_NQR_line_MHz": 4.84}, "Sc2": {"Vzz_1e21_V_per_m2": 3.48, "asymmetry": 0.0, "isotope": "45Sc", "quadrupole_coupling_size_MHz": 18.5, "highest_NQR_line_MHz": 3.97}, "Ni": {"Vzz_1e21_V_per_m2": -0.16, "asymmetry": 0.0, "isotope": "61Ni", "quadrupole_coupling_size_MHz": 0.634, "highest_NQR_line_MHz": 0.317}, "Pt": {"Vzz_1e21_V_per_m2": -0.9, "asymmetry": 0.0, "Vzz_axis": "along c (towards a neighbouring Sc)"}}}, "structure": {"cell": {"a": 4.486, "c": 21.662}, "sites": [["Sc", "6c", 0, 0, 0.1288], ["Sc", "6c", 0, 0, 0.3807], ["Ni", "6c", 0, 0, 0.2542], ["Pt", "3a", 0, 0, 0]], "relaxed_in": "r²SCAN", "starting_structure": "a calculated one from the Alexandria database"}, "ground_state": {"method": "r²SCAN", "program": "our DFT code", "energy_above_hull_meV_per_atom": 82, "magnetic_order": "none"}, "notes_on_the_results": {"notes": ["At Pt, a coarser mesh of k-points changes the gradient by 7%.", "By Löwdin's projections in our DFT code, Pt's d orbitals hold 8.96 electrons, and dxy + dx²−y² − (dxz + dyz)/2 − dz² is +0.01, with z along the axis of Vzz. These counts move charge from anions to cations, so they compare only between sites with like neighbours, and to about 0.03 electron. A positive imbalance makes Vzz more positive, but uneven p orbitals, which aren't counted, often outweigh it.", "The gradient at Pt is what is left of large parts that cancel.", "The gradient at Ni is less sure than the known error says. In our repeats of gradients over 0.3 × 10²¹ V/m² that passed our other checks, our DFT code's and VASP's sizes differed by over a quarter at 17 of 48 sites of Ni, against 4% of the sites of most other elements.", "At Sc1, Sc2 and Ni, a coarser mesh of k-points may change the gradient by up to a quarter, or by 0.04 × 10²¹ V/m² where it is small."]}, "run_times": {"this_property": ["Our DFT code, r²SCAN single point with electric field gradients (7 atoms, 4,000 k-points): 1.8 min on 4 vCPUs (Intel Xeon).", "Our DFT code, r²SCAN single point with electric field gradients on a coarser k-mesh as a check (7 atoms, 1,372 k-points): 54 s on 4 vCPUs (Intel Xeon).", "Our DFT code, r²SCAN single point (7 atoms, 864 k-points): 36 s on 4 vCPUs (Intel Xeon).", "Together these used 13 vCPU-minutes."]}}